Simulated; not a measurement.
{"formula": "NiTiF6", "space_group": "R-3", "property": "band gap and magnetic moments under pressure", "method": {"name": "r²SCAN+U (U = 2.4 eV on Ni and 1.4 eV on Ti), from cells of slightly less and more volume with the shape and atoms relaxed, at 0 K", "program": "dft", "known_error": "In our tests of r²SCAN on nine mostly stiff crystals without moments, the gap's dE/d ln V was on average 1.0 eV from the measured one and its dE/dP 7 meV per GPa, though a soft crystal's error per GPa can be many times that, and those tests say nothing of a magnet's slopes."}, "notes": ["The remaining notes are on the crystal's structure and ground state.", "In our tests on five chlorides and bromides, the gap in r²SCAN with a U was up to 1.5 eV too narrow. We have tested no fluoride, whose gap may be several eV too narrow.", "r²SCAN+U can choose the wrong magnetic order, or give one to a crystal that really has none."], "caution": "Some of these results are doubtful; see the notes after them.", "values": {"gap_slope_with_pressure_meV_per_GPa": -39.6, "gap_slope_with_log_volume_eV": 0.74, "least_direct_gap_slope_with_log_volume_eV": 0.66, "log_moment_slope_with_log_volume": -0.01, "hydrostatic_bulk_modulus_GPa": 18.7}, "structure": {"cell": {"a": 5.098, "c": 13.456}, "sites": [["Ni", "3a", 0, 0, 0], ["Ti", "3b", 0, 0, 0.5], ["F", "18f", 0.0115, 0.3948, 0.2472]], "relaxed_in": "r²SCAN+U (U = 2.4 eV on Ni and 1.4 eV on Ti)", "starting_structure": "a calculated one, made by putting other elements into a structure from the Materials Project or the Crystallography Open Database and relaxing it with the learned potential PET-OMat"}, "ground_state": {"method": "r²SCAN+U", "program": "dft", "energy_above_hull_meV_per_atom": 0, "band_gap_eV": 4.11, "magnetic_order": "antiferromagnetic"}, "notes_on_the_results": {"notes": ["With 2% less and more volume (steps of 0.02 in ln V), and the shape and atoms relaxed, in the same magnetic order, the pressure changes by +0.43 and −0.32 GPa, which is a bulk modulus of 18.7 GPa. Each 1% of volume changes a by 0.53% and c by −0.05%.", "The r²SCAN+U gap changes by −16 meV when squeezed and by +14 meV when stretched, so dE/d ln V is 0.74 eV and dE/dP is −39.6 meV per GPa.", "The least direct gap changes by −15 meV when squeezed and by +12 meV when stretched, so its dE/d ln V is 0.66 eV and its dE/dP is −35.3 meV per GPa.", "The integral of the spin density's size, which is 0.25 μB per atom, changes by +0.03% when squeezed and by −0.03% when stretched, so d ln m/d ln V is −0.01.", "A slope of under 1 eV in the volume is within the method's error, so even its sign is unsure."]}, "run_times": {"this_property": ["r²SCAN+U relaxation in a fixed cell, 9 runs (16 atoms, 210 k-points, spin-polarised): from 28 s (1 step) to 79 s (4 steps) on 16 vCPUs (AMD EPYC), summing to 7.9 min.", "r²SCAN+U single point with band energies, 3 runs (16 atoms, 210 k-points, bands at 91 k-points, spin-polarised): 27 to 34 s each on 16 vCPUs (AMD EPYC), summing to 89 s.", "Together these used 2.5 vCPU-hours."]}}